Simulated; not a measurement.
{"formula": "Mg2AsN3", "space_group": "Cmc2_1", "property": "piezoelectric response", "method": {"name": "r²SCAN, from the Berry phases and stresses of strained cells, the Born charges and the vibrations at Γ, at 0 K", "program": "dft", "known_error": "In our tests of r²SCAN on three crystals like wurtzite, d₃₃ was 2 to 20% from the measured one, and a soft crystal's coefficients, or those whose electrons' and atoms' parts largely cancel, can be much further off."}, "notes": ["The coefficients are the independent ones of one domain, in Voigt's notation, with x along a and y in the plane of a and b. e is for a held strain, and d for a free crystal.", "The remaining notes are on the crystal's structure and ground state.", "The gap in r²SCAN is typically 20 to 30% too narrow, by our tests."], "values": {"largest_longitudinal_e_C_per_m2": 1.82, "largest_longitudinal_d_pC_per_N": 15.6, "largest_shear_d_pC_per_N": 17.1, "size_of_hydrostatic_d_pC_per_N": 3.7, "largest_longitudinal_g_mV_m_per_N": 120, "largest_thickness_coupling_k2_percent": 15.8, "largest_shear_thickness_coupling_k2_percent": 17.2, "largest_clamped_film_e31f_C_per_m2": 1.57, "largest_harvesting_figure_GPa": 22.1, "e_C_per_m2": {"e15": -0.3, "e24": -0.15, "e31": -0.65, "e32": -0.65, "e33": 1.82}, "d_pC_per_N": {"d15": -3.4, "d24": -1.5, "d31": -5.6, "d32": -6.3, "d33": 15.6}, "elastic_constants_GPa": {"C11": 266, "C12": 102, "C13": 95.4, "C22": 250, "C23": 95.6, "C33": 190, "C44": 97.7, "C55": 86.7, "C66": 71.1}}, "structure": {"cell": {"a": 9.93, "b": 5.746, "c": 5.035}, "sites": [["Mg", "8b", 0.1661, 0.163, 0], ["As", "4a", 0, 0.3333, 0.5007], ["N", "4a", 0, 0.3676, 0.8676], ["N", "8b", 0.1494, 0.1884, 0.414]], "relaxed_in": "r²SCAN", "starting_structure": "a calculated one, made by putting other elements into a structure from the Materials Project or the Crystallography Open Database and relaxing it with the learned potential PET-OMat"}, "ground_state": {"method": "r²SCAN", "program": "dft", "energy_above_hull_meV_per_atom": 0, "magnetic_order": "none"}, "notes_on_the_results": {"notes": ["The longitudinal e is largest in size along c, at +1.82 C/m². Of that, −0.38 comes from the electrons with the atoms held, and +2.20 from the atoms' shifts, to which the vibration at 448 cm⁻¹ (72% N and 23% Mg, by kinetic energy) gives +1.17.", "A plate's most nearly longitudinal thickness vibration has a coupling k² of up to 15.8%, with the plate's normal along c. Along it, the static permittivity with the cell held is 10.6, and the stiffness against stretching is 190 GPa. A shear thickness vibration's k² is up to 17.2%, with the normal along (x, y, z) = (0.56, 0.00, 0.83).", "In a film that its substrate holds in the plane, the transverse coefficient e₃₁,f, which is the charge on its faces for a stretch in the plane, is up to 1.57 C/m² in size, with the film's normal along c. The harvesting figure e₃₁,f²/ε is up to 22.1 GPa, with the normal along c, where the film's relative permittivity is 12.5.", "In size, the largest longitudinal d is 15.6 pC/N, along c. The largest voltage coefficient g of a plate with electrodes on its faces, which is d over the free crystal's permittivity, both along its normal, is 120 mV m/N, along c. The largest shear coefficient of any cut is 17.1 pC/N in size, with the field along (x, y, z) = (0.00, 0.57, 0.82), and the shear in a plane that contains the field. The hydrostatic coefficient, which is the polarisation that an equal pressure on all sides gives, is 3.7 pC/N in size. For a field along the polar axis, in whichever sense gives the larger result, the least of the three principal strain coefficients is −6.3 pC/N."]}, "run_times": {"this_property": ["r²SCAN DFPT Γ-point phonons, permittivity and Born charges with their ground state (12 atoms, 72 k-points, 288-point k-mesh for the field's response in a reduced basis): 7.2 min on 16 vCPUs (Intel Xeon).", "r²SCAN single point with Berry-phase polarisation, 7 runs (12 atoms, 5×5×5 k-mesh): 28 to 37 s each on 4 vCPUs (Intel Xeon), summing to 4.0 min.", "Together these used 2.2 vCPU-hours."]}}